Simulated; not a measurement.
{"formula": "TaCrB4", "space_group": "Immm", "property": "magnetic ground state among collinear orders", "method": {"name": "r²SCAN", "program": "dft", "known_error": "On metals of V to Ni other than oxides and halides in our tests, it told rightly whether a magnet has a net moment or is an antiferromagnet in 82 of 96, made strong magnets' net moments 14% too large on average, and gave moments to 13 of 22 that have no magnetic order. Its competing phases and elements may have used any of our builds. Put on one zero, their energies agreed within 0.13 meV per atom in nine of ten, but about one magnetic run in fifty ended in another state."}, "notes": ["The moments are spins alone, and a site's is that within a sphere whose radius is about 0.4 of its atom's shortest bond.", "The values with spin–orbit coupling rest on a further run, with no atom moved and the spins started along c. All the others leave it out.", "r²SCAN puts the magnetic metals Cr, Fe and Co too low in energy beside many of their compounds, so one that has been made can seem unstable, most of all where that element is among its competing phases.", "Plain r²SCAN's moments in the antiferromagnetic metals that we tested were about right where the measured ones are large, but 1 to 2 μB too high where those are about 2 μB or less. Plain r²SCAN also gives moments, small or large, to many metals that have no magnetic order."], "caution": "Some of these results are doubtful; see the notes after them.", "values": {"magnetic_order": "antiferromagnetic", "kind_of_order_is_decided_in_this_method": true, "net_moment_μB_per_formula_unit": 0.0, "site_moments_μB": {"Cr": [2.42, -2.42]}, "with_spin_orbit": {"sizes_of_spin_moments_μB": {"Cr": 2.41}}, "without_it_on_the_same_k_points": {"sizes_of_spin_moments_μB": {"Cr": 2.41}}, "list_of_orders": [{"order": "the ground state's order (spins opposed in none of the Cr–Cr pairs at 3.03 Å, half at 4.47 Å and all at 6.56 Å)", "energy_meV_per_magnetic_atom": -30}, {"order": "parallel spins", "energy_meV_per_magnetic_atom": 0}, {"order": "spins opposed in none of the Cr–Cr pairs at 3.03 Å, half at 4.47 Å and none at 6.56 Å", "energy_meV_per_magnetic_atom": 11.1}, {"order": "spins opposed in none of the Cr–Cr pairs at 3.03 Å, all at 4.47 Å and none at 6.56 Å", "energy_meV_per_magnetic_atom": 26}, {"order": "spins opposed in all of the Cr–Cr pairs at 3.03 Å, half at 4.47 Å and none at 6.56 Å", "energy_meV_per_magnetic_atom": 64}]}, "structure": {"cell": {"a": 3.035, "b": 5.266, "c": 6.507}, "sites": [["Ta", "2a", 0, 0, 0], ["Cr", "2c", 0.5, 0.5, 0], ["B", "8l", 0, 0.3323, 0.2476]], "relaxed_in": "r²SCAN", "starting_structure": "a calculated one from the Open Quantum Materials Database"}, "ground_state": {"method": "r²SCAN", "program": "dft", "energy_above_hull_meV_per_atom": 51}, "notes_on_the_results": {"notes": ["By their coarse meshes of k-points, the list's energies can be several meV off.", "Another structure of this formula, one from the Materials Project in space group P6/mmm, lies 44 meV per atom below the crystal.", "Spins are parallel out to 3.04 Å, and opposed in half of the Cr–Cr pairs at 4.45 Å and in all at 5.27 Å. The spins form alternating (011) layers, 4.1 Å apart.", "This is the lowest state found from nine collinear starts. The list's distances and energies, per Cr, are from rougher runs with fewer k-points, on the structure relaxed from parallel spins. With the two compared states relaxed and with the full k-points, this state lies 37 meV per Cr below parallel spins. The list leaves out further states, from +49 up.", "In its magnetic order, a distortion strains the crystal by up to 0.2%, which is averaged out in the structure that is given."]}}